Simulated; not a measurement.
{"formula": "Gd2Mo2O7", "space_group": "I4_1/a", "property": "orbital make-up of the electronic states", "method": {"name": "r²SCAN+U (U = 2.7 eV on Mo), with Löwdin's projections of the states", "program": "our DFT code", "known_error": "In our tests on eleven compounds of Cr to Ni, VASP's U, which acts on other orbitals than our DFT code's, gave the d states 1 to 9 points more of the valence edge, in one made the lowest empty state another band's, and moved the d states' centre up by up to 0.4 eV and the anion's p down by up to 0.6 in the five where those were compared, while another choice of orbitals often changes a share by 10 to 60% of itself."}, "notes": ["Our DFT code projects the states on free atoms' orbitals, made orthogonal by Löwdin's method, and our own script averages over energy, so counts and shares are approximate.", "A shell's centre is the mean energy of the middle 80% of its filled states, over all its element's atoms, and its marks are the means around their 10% and 90% points. Its count includes its share of the bonds, so a formally empty shell has one too.", "What a shell has below the lowest energy that is counted, as in the 2s bands of N, O and F, is left out, so its count can be short.", "r²SCAN puts Gd's filled 4f states about 3 eV too high, and its empty ones too low.", "Energies are from the valence-band top, and states are counted down to −12 eV. A shell may have gaps between its marks, so its centre is a mean and needn't be a level. Weight in a distant band can pull a mark far out, and the centre too.", "The U lowers the filled states of the shell that it acts on and raises the empty ones, so these figures depend on its size.", "The shares of the highest filled and the lowest empty state are means over any states that are degenerate with them. Those within 0.3 eV can differ, since a flatter band nearby can outweigh that state.", "The rest of the states lies in shells that aren't named, such as most elements' outer s, or in no orbital, as between the atoms. Most metals' empty p shells aren't projected on, so their neighbours' counts and shares take in part of that weight.", "The d shell of Gd is wide enough to take in part of the neighbours' states, so its weight in the filled states can be too high.", "These states are calculated without spin–orbit coupling, which would split Gd 4f.", "The remaining notes are on the crystal's structure and ground state.", "The gap in r²SCAN+U may be too narrow, but a U on Mo or W can also open a gap in a crystal that is really a metal.", "r²SCAN+U can choose the wrong magnetic order, or give one to a crystal that really has none.", "With a U, an order of the d orbitals can distort a crystal far more than it really does."], "caution": "The crystal's structure or ground state is in some doubt; see the notes after the results.", "structure": {"origin_choice": 2, "cell": {"a": 7.346, "c": 10.361}, "sites": [["Gd", "8c", 0, 0, 0], ["Mo", "8d", 0, 0, 0.5], ["O", "4a", 0, 0.25, 0.125], ["O", "8e", 0, 0.25, 0.4153], ["O", "16f", 0.2086, 0.0366, 0.6328]], "relaxed_in": "r²SCAN+U (U = 2.7 eV on Mo)", "starting_structure": "a calculated one from the Materials Project"}, "values": {"filled_shells": {"Gd 5d": {"electrons_per_atom": 1.1, "centre_eV": -4.52, "lower_mark_eV": -6.0, "upper_mark_eV": -2.6}, "Gd 4f": {"electrons_per_atom": 7.1, "centre_eV": -4.16, "lower_mark_eV": -4.6, "upper_mark_eV": -3.6}, "Mo 4d": {"electrons_per_atom": 3.7, "centre_eV": -3.95, "lower_mark_eV": -6.6, "upper_mark_eV": -0.6}, "O 2p": {"electrons_per_atom": 4.9, "centre_eV": -4.03, "lower_mark_eV": -6.1, "upper_mark_eV": -2.3}}, "shares_within_0.3_eV_of_the_valence_band_top_percent": {"Mo 4d": 55, "O 2p": 40, "Gd 5d": 2, "the rest": 3}, "shares_within_0.3_eV_of_the_conduction_band_bottom_percent": {"Mo 4d": 77, "O 2p": 19, "Gd 5d": 2, "the rest": 2}, "shares_of_the_highest_filled_state_percent": {"Mo 4d": 52, "O 2p": 43, "Gd 5d": 2, "the rest": 3}, "shares_of_the_lowest_empty_state_percent": {"Mo 4d": 80, "O 2p": 16, "Gd 5d": 3, "the rest": 1}, "other_spins_edge_below_the_valence_band_top_eV": 2.1, "other_spins_edge_above_the_conduction_band_bottom_eV": 1.3, "top_and_bottom_have_opposite_spins": false}, "ground_state": {"method": "r²SCAN+U", "program": "our DFT code", "energy_above_hull_meV_per_atom": 0, "magnetic_order": "ferromagnetic"}, "notes_on_the_results": {"notes": ["The remaining notes are on the crystal's structure and ground state.", "The crystal's relaxation began in space group Fd-3m with 22 atoms in the primitive cell, and didn't keep that symmetry.", "One compound that might be among its lowest competing phases, Gd₄Mo₄O₁₁ (from the Materials Project, space group Pbam, with 76 atoms in its primitive cell), went uncalculated, so the energy above the hull may be too low.", "The electrons with a U may settle in several states, and this is the lowest that a search found in this cell."]}, "run_times": {"this_property": ["Our DFT code, r²SCAN+U single point with density of states (22 atoms, 6×6×6 k-mesh, 11×11×11 k-mesh for the density of states, spin-polarised): 2.7 min on 16 vCPUs (Intel Xeon)."]}}